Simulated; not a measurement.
{"formula": "VNi4Al3", "space_group": "P4/mmm", "property": "altermagnetism and spin splitting", "method": {"name": "r²SCAN", "program": "dft", "known_error": "Its classing of a given order agreed with a second analysis for all 137 antiferromagnets in our tests, so it is as sure as the calculated order and structure."}, "notes": ["In the calculated order, spins are opposed in all of the V–V pairs at 4.10 Å and in none at 5.64 Å. The real crystal's pattern can be another."], "caution": "The crystal's structure or ground state is in some doubt; see the notes after the results.", "values": {"is_altermagnet": false, "largest_spin_moment_within_a_sphere_μB": 0.58}, "structure": {"cell": {"a": 4.101, "c": 5.644}, "sites": [["V", "1a", 0, 0, 0], ["Ni", "4i", 0, 0.5, 0.2409], ["Al", "1b", 0, 0, 0.5], ["Al", "1c", 0.5, 0.5, 0], ["Al", "1d", 0.5, 0.5, 0.5]], "relaxed_in": "r²SCAN", "starting_structure": "a calculated one from the Alexandria database"}, "ground_state": {"method": "r²SCAN", "program": "dft", "energy_above_hull_meV_per_atom": 30, "magnetic_order": "antiferromagnetic", "kind_of_order_is_decided_in_this_method": false}, "notes_on_the_results": {"notes": ["It isn't an altermagnet, since a translation takes one spin's atoms to the other's, which makes the two spins' bands the same at every k-point. None of the orders that were searched is one.", "The remaining notes are on the crystal's structure and ground state.", "The magnetic order is undecided, since the lowest states are too close to rank with confidence. Only some starts reach its moments, and DFT often gives such a metal moments that the real one lacks, so this one's may not be real."]}}